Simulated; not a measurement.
{"what": "The passage of one Zr atom through monolayer 1H-WS₂ with O in place of one S of the upper face.", "series": ["Metals through monolayer 1H-WS₂ with O in place of one S of the upper face (the metal changes)", "Zr through openings in monolayer 1H-WS₂ (the opening changes)", "Zr through sheets with O in place of one chalcogen of the upper face (the sheet changes)"], "method": "Plane-wave PAW DFT in our DFT code, with a smooth cutoff about 540 eV, Gaussian smearing of 0.01 eV, a dipole correction and a search for lower electronic states at each minimum and top. Structures, and every value that names no other method, are from r²SCAN+rVV10 on Γ alone, at its own lattice constant. The values of HSE06+rVV10, rev-vdW-DF2, RPBE are single points at those structures, and not their own minima or saddles. HSE06's rVV10 has our DFT code's own fitted damping. RPBE has no dispersion. Each value under energies includes the change that r²SCAN+rVV10 gave on a Γ-centred 3×3 k-mesh. The periodic cell is neutral, with one guest, and the sheet free-standing, with no substrate, metal film or field. Energies are static, with no zero-point or thermal terms, and with collinear spin and no spin–orbit coupling.", "search": "The learned potential PET-MAD-S 1.6 proposed the structures: it dropped the atom on up to ten spots of each face (or of one, where they're alike) and put it at 16 random places in the sheet, all within 2.4 Å of the defect's middle, and relaxed 11 ways through, of which 3 had their minima relaxed in DFT. The minima and tops given here were then relaxed in r²SCAN+rVV10, with every atom free and the cell fixed, the tops by a climbing elastic band. The atom was also dropped into the widest channel in r²SCAN+rVV10 itself. The path is the lowest over all those hops, which may be joined through copies by symmetry. Hops that looked far lower than the highest weren't climbed. No path was tried on which the atom stays behind in place of one of the sheet's, so a lower route may exist.", "lab_check": "The barriers are unchecked, as we found no measured one for a metal's passage through a known opening. Against related measurements, mostly on supported sheets or bulk crystals, r²SCAN+rVV10 missed two of our marks. Taking a top under the free atom's energy plus 0.3 eV as passable, it gave 4 of 5 reported outcomes (3 of them inferred with DFT's help), but not the only one that was blocked, Au at bilayer silica. For K on graphene it gave a binding 46% (0.46 eV) stronger, and a height just over 7% lower, than those on graphite, against marks of 25% and 7%. It met our marks on 6 bond lengths in graphene's holes (1.2% off on average; 4 are EXAFS fits of N-doped carbon powders) and on adatoms' sites and magnetism (5 of 6 right, but not Co's site).", "known_errors": "The search can miss a lower path or minimum. A second one, with other random starts and twice the effort, moved 5 of 58 random cases' barriers by over 0.1 eV: one down by 0.4 eV (53%), and four up by 8 to 14%. Another learned potential led DFT to a barrier over 0.1 eV lower in 2 of 27 (by 4 to 5%), and to such a deeper minimum in 1 of 28 (by 7% of its binding). Cells about twice as large moved 10 barriers by 0.05 eV on average (1.5% of their mean, but 45% of the smallest), and their binding energies by up to 7%, though the cases that depend most on the k-mesh weren't among them. In 4 cases VASP, on the same structures, differed by up to 0.02 eV in the barrier (at most 8%) and up to 0.13 eV in the binding energy (29% of that one).", "definitions": "A minimum counts if the guest has pulled none of the sheet's atoms from its place and lies within 3.2 Å of the defect's axis, or else only where no other was found. A landing is the lowest such one that an atom dropped from that side relaxed into, which can lie within the sheet, or at which the proposed paths stopped at over 2.1 Å from the middle on that side, if the way from there has the same top. A barrier is the path's top over that landing, so it leaves out the energy to get away again afterwards. The binding energy is the free atom's and the empty sheet's, less that of the deepest minimum that counts, which needn't lie on the path. A height is over the sheet's middle plane, as that lies about the atom. The solid metal is hcp Zr.", "empty_sheet": {"cell": "W27S53O1", "unstrained_lattice_constant_A": 3.17, "faces_are_alike": false, "widest_straight_channel_radius_to_the_nuclei_A": 1.78, "cell_moment_muB": {"r²SCAN+rVV10": 0.0, "HSE06+rVV10": 0.0, "rev-vdW-DF2": 0.0, "RPBE": 0.0}, "highest_filled_and_lowest_empty_level_from_the_upper_vacuum_eV": {"r²SCAN+rVV10": [-5.95, -4.04], "HSE06+rVV10": [-6.23, -3.89]}, "about": "This is the lowest form that was found from starts near the plain cut. One whose atoms have hopped to other sites could be lower.", "largest_move_as_the_opening_relaxed_A": 0.17}, "free_atom_moment_muB": {"r²SCAN+rVV10": 4.0, "HSE06+rVV10": 4.0, "rev-vdW-DF2": 2.0, "RPBE": 2.0}, "outcome": "In r²SCAN+rVV10 the cell's moment is 2 μB at the upper landing and 0 at the top, so the barrier assumes that the spin changes freely on the way.", "energies": {"barrier_from_above_eV": {"r²SCAN+rVV10": 3.81, "HSE06+rVV10": 3.55, "rev-vdW-DF2": 3.82, "RPBE": 4.0}, "barrier_from_below_eV": {"r²SCAN+rVV10": 2.69, "HSE06+rVV10": 2.21, "rev-vdW-DF2": 2.59, "RPBE": 3.03}, "binding_energy_eV": {"r²SCAN+rVV10": 3.34, "HSE06+rVV10": 3.67, "rev-vdW-DF2": 3.7, "RPBE": 2.72}, "top_over_the_free_atom_eV": {"r²SCAN+rVV10": 0.47, "HSE06+rVV10": -0.13, "rev-vdW-DF2": 0.12, "RPBE": 1.27}, "deepest_minimum_over_the_solid_metal_eV": {"r²SCAN+rVV10": 2.62}, "top_over_the_solid_metal_eV": {"r²SCAN+rVV10": 6.43}, "deepest_minimum_over_an_adatom_on_the_perfect_sheet_eV": {"r²SCAN+rVV10": -1.12, "HSE06+rVV10": -1.33, "rev-vdW-DF2": -1.21, "RPBE": -0.96}, "top_over_an_adatom_on_the_perfect_sheet_eV": {"r²SCAN+rVV10": 2.69, "HSE06+rVV10": 2.22, "rev-vdW-DF2": 2.62, "RPBE": 3.03}}, "agreement": {"barrier_from_above": "The 4 functionals span 0.45 eV (12% of r²SCAN+rVV10's value), and agree on the sign.", "binding_energy": "The 4 functionals span 0.98 eV (29% of r²SCAN+rVV10's value), and agree on the sign.", "top_over_the_free_atom": "The 4 functionals span 1.40 eV (298% of r²SCAN+rVV10's value), and differ in sign."}, "rates": {"about": "log₁₀ of the passages a second of an atom at the upper landing, by Arrhenius's law with an assumed, and not calculated, attempt frequency of 10¹³ per second. It leaves out getting away on the far side, and the atom's leaving by easier ways.", "at_100_C": {"r²SCAN+rVV10": -38.5, "HSE06+rVV10": -34.9, "rev-vdW-DF2": -38.6, "RPBE": -41.0, "spread_in_decades": 6.1}, "at_400_C": {"r²SCAN+rVV10": -15.5, "HSE06+rVV10": -13.6, "rev-vdW-DF2": -15.6, "RPBE": -16.9, "spread_in_decades": 3.4}}, "landing_from_above": {"height_A": 2.36, "nearest_neighbours_A": {"O": [1.93], "S": [2.54, 2.54], "W": [2.74, 3.45, 3.45]}, "guest_hirshfeld_moment_muB": 1.0, "guest_bader_charge_e": 1.51, "sheet_bonds_opened": ["O–W from 2.06 to 3.14 Å"], "largest_move_of_a_sheet_atom_A": 0.82, "cell_moment_muB": {"r²SCAN+rVV10": 2.0, "HSE06+rVV10": 2.0, "rev-vdW-DF2": 2.0, "RPBE": 2.0}, "highest_filled_and_lowest_empty_level_from_the_upper_vacuum_eV": {"r²SCAN+rVV10": [-4.13, -3.69], "HSE06+rVV10": [-4.25, -3.51]}}, "landing_from_below": {"height_A": -3.23, "nearest_neighbours_A": {"S": [2.48, 2.49, 2.52], "W": [3.2]}, "guest_hirshfeld_moment_muB": 2.1, "guest_bader_charge_e": 1.1, "largest_move_of_a_sheet_atom_A": 0.14, "cell_moment_muB": {"r²SCAN+rVV10": 4.0, "HSE06+rVV10": 4.0, "rev-vdW-DF2": 4.0, "RPBE": 4.0}, "highest_filled_and_lowest_empty_level_from_the_upper_vacuum_eV": {"r²SCAN+rVV10": [-4.43, -4.1], "HSE06+rVV10": [-4.52, -3.94]}}, "top_of_the_path": {"height_A": -0.76, "nearest_neighbours_A": {"O": [2.04], "S": [2.36, 2.58, 2.58], "W": [2.55, 2.82, 2.82, 3.41, 3.41]}, "guest_hirshfeld_moment_muB": 0.0, "guest_bader_charge_e": 1.76, "sheet_bonds_opened": ["O–W from 2.06 to 3.68 Å", "S–W from 2.41 to 4.88 Å"], "sheet_bonds_made": ["S–W from 4.07 to 2.60 Å", "S–W from 4.02 to 2.48 Å"], "largest_move_of_a_sheet_atom_A": 1.66, "cell_moment_muB": {"r²SCAN+rVV10": 0.0, "HSE06+rVV10": 0.0, "rev-vdW-DF2": 0.0, "RPBE": 0.0}, "highest_filled_and_lowest_empty_level_from_the_upper_vacuum_eV": {"r²SCAN+rVV10": [-5.05, -4.37], "HSE06+rVV10": [-5.38, -4.23]}, "energy_of_bending_the_sheet_alone_eV": 8.89}, "lower_minimum_with_an_atom_of_the_sheet_out_of_its_place": {"under_the_deepest_that_counts_eV": 0.51, "height_A": -2.45, "from_the_axis_A": 0.76, "nearest_neighbours_A": {"S": [2.23, 2.65, 2.65], "W": [2.9, 2.9, 3.36]}, "sheet_bonds_opened": ["S–W from 2.41 to 4.64 Å", "S–W from 2.41 to 4.64 Å", "S–W from 2.41 to 4.06 Å"]}, "path": {"about": "From above to below, in r²SCAN+rVV10, without the finer mesh. Energies count from the landing from above, and the images' include the smearing's entropy.", "steps": [{"minimum_eV": 0.0, "height_A": 2.36, "nearest_neighbours_A": {"O": [1.93], "S": [2.54, 2.54], "W": [2.74, 3.45, 3.45]}}, {"hop": "climbed", "top_eV": 3.73, "images_height_A": [2.36, 1.78, 1.04, 0.28, -0.14, -0.76, -1.55, -2.6, -3.23], "images_eV": [0.0, 0.98, 3.09, 3.44, 3.32, 3.73, 3.19, 1.43, 1.13], "images_cell_moment_muB": [2.0, 0.0, 0.0, 0.0, 0.0, 0.0, 0.0, 2.0, 4.0], "its_dips_relaxed": [{"minimum_eV": 3.3, "height_A": -0.07, "nearest_neighbours_A": {"O": [2.03], "S": [2.4, 2.75, 2.75, 2.87, 2.87], "W": [2.47, 2.8, 2.8, 3.27, 3.27]}}]}, {"minimum_eV": 1.13, "height_A": -3.23, "nearest_neighbours_A": {"S": [2.48, 2.49, 2.52], "W": [3.2]}}], "crosses_this_far_from_the_axis_A": 1.2, "higher_paths_tops_eV": [4.05]}, "structures": {"about": "Cartesian positions in Å, from r²SCAN+rVV10, of the guest and of 24 of the sheet's atoms about its way.", "cell": [[14.265, 8.236, 0.0], [-14.265, 8.236, 0.0], [0.0, 0.0, 17.0]], "empty": ["W 3.15 -1.82 -0.02", "W 1.52 0.88 -0.08", "S 3.10 0.01 1.53", "S 3.17 0.01 -1.59", "W -1.52 0.88 -0.08", "O 0.00 0.00 1.01", "S 0.00 0.00 -1.73", "S -1.55 2.68 1.53", "S -1.60 2.74 -1.59", "W 0.00 3.64 -0.02", "S 1.55 2.68 1.53", "S 1.60 2.74 -1.59", "W -1.58 -4.56 0.00", "S 0.00 -5.48 1.57", "S 0.00 -5.50 -1.55", "W -3.15 -1.82 -0.02", "S -1.54 -2.68 1.53", "S -1.57 -2.75 -1.59", "W 1.58 -4.56 0.00", "W 0.00 -1.76 -0.08", "S 1.54 -2.68 1.53", "S 1.57 -2.75 -1.59", "S -3.10 0.01 1.53", "S -3.17 0.01 -1.59"], "landing_from_above": ["Zr 0.00 -1.03 2.42", "W 3.18 -1.84 0.01", "W 1.55 0.96 0.07", "S 3.10 -0.02 1.62", "S 3.12 0.03 -1.51", "W -1.55 0.96 0.07", "O 0.00 0.66 1.49", "S 0.00 -0.05 -1.46", "S -1.60 2.82 1.58", "S -1.59 2.73 -1.55", "W 0.00 3.68 -0.01", "S 1.60 2.82 1.58", "S 1.59 2.73 -1.55", "W -1.59 -4.61 -0.06", "S 0.00 -5.52 1.51", "S 0.00 -5.52 -1.63", "W -3.18 -1.84 0.01", "S -1.61 -2.79 1.55", "S -1.67 -2.78 -1.64", "W 1.59 -4.61 -0.06", "W 0.00 -2.03 -0.13", "S 1.61 -2.79 1.55", "S 1.67 -2.78 -1.64", "S -3.10 -0.02 1.62", "S -3.12 0.03 -1.51"], "landing_from_below": ["Zr 0.02 -1.89 -3.33", "W 3.16 -1.81 -0.04", "W 1.53 0.88 -0.09", "S 3.09 0.00 1.52", "S 3.18 0.02 -1.61", "W -1.54 0.90 -0.08", "O 0.00 -0.01 0.96", "S -0.02 0.09 -1.83", "S -1.56 2.68 1.54", "S -1.61 2.76 -1.59", "W 0.00 3.64 -0.02", "S 1.55 2.67 1.53", "S 1.60 2.76 -1.59", "W -1.55 -4.58 0.00", "S 0.00 -5.48 1.58", "S 0.01 -5.52 -1.56", "W -3.15 -1.79 -0.03", "S -1.52 -2.67 1.49", "S -1.60 -2.77 -1.62", "W 1.57 -4.59 0.01", "W 0.01 -1.75 -0.13", "S 1.53 -2.68 1.49", "S 1.64 -2.81 -1.67", "S -3.10 0.01 1.54", "S -3.18 0.03 -1.60"], "top_of_the_path": ["Zr 0.00 -1.10 -0.96", "W 3.21 -1.80 -0.06", "W 1.60 1.12 -0.32", "S 3.00 0.08 1.41", "S 3.24 0.03 -1.69", "W -1.60 1.12 -0.32", "O 0.00 0.25 0.57", "S 0.00 0.77 -2.39", "S -1.54 2.76 1.43", "S -1.67 3.01 -1.72", "W 0.00 3.76 -0.12", "S 1.54 2.76 1.43", "S 1.67 3.01 -1.72", "W -1.99 -4.80 0.15", "S 0.00 -5.49 1.69", "S 0.00 -5.40 -1.34", "W -3.21 -1.80 -0.06", "S -1.73 -2.79 1.62", "S -1.73 -2.91 -1.59", "W 1.99 -4.80 0.15", "W 0.00 -3.40 0.14", "S 1.73 -2.79 1.62", "S 1.73 -2.91 -1.59", "S -3.00 0.08 1.41", "S -3.24 0.03 -1.69"]}, "run_times": ["relaxation with r²SCAN+rVV10 in our DFT code (3 atoms): 5 s on 8 vCPUs (AMD EPYC).", "starting structures, relaxed by the learned potential PET-MAD-S 1.6 (81 atoms): 51 s on 4 vCPUs (AMD EPYC).", "r²SCAN+rVV10 relaxations in our DFT code, with searches for lower electronic states, 20 runs (81 to 82 atoms): 87 to 1,565 s each on 16 vCPUs (AMD EPYC, AMD EPYC 9755, Intel Xeon).", "a search for resting places and paths, by the learned potential PET-MAD-S 1.6 (82 atoms): 2,319 s on 8 vCPUs (AMD EPYC).", "r²SCAN+rVV10 climbing elastic band in our DFT code, with a search for lower electronic states at its top, 4 runs (82 atoms): 569 to 4,662 s each on 16 vCPUs (AMD EPYC).", "single points in our DFT code, with searches for lower electronic states, by r²SCAN+rVV10, rev-vdW-DF2, RPBE, 5 runs (1 to 82 atoms): 183 to 1,807 s each on 16 vCPUs (AMD EPYC, AMD EPYC 9755, Intel Xeon).", "HSE06+rVV10 single point in our DFT code, started from r²SCAN+rVV10's, with searches for lower electronic states, 3 runs (82 atoms): 53 to 80 s each on one H100.", "single points in our DFT code, with searches for lower electronic states, by r²SCAN+rVV10 (81 atoms): 270 s on 16 vCPUs (Intel Xeon).", "HSE06+rVV10 single point in our DFT code, started from r²SCAN+rVV10's, with searches for lower electronic states, 2 runs (1 to 81 atoms): 20 to 33 s each on one H200.", "r²SCAN+rVV10 single points of the free atom in our DFT code, from 2 starts of its spin, with searches for lower electronic states (1 atoms): 683 s on 8 vCPUs (Intel Xeon).", "rev-vdW-DF2 single points of the free atom in our DFT code, from 2 starts of its spin, with searches for lower electronic states (1 atoms): 201 s on 8 vCPUs (AMD EPYC).", "RPBE single points of the free atom in our DFT code, from 2 starts of its spin, with searches for lower electronic states (1 atoms): 250 s on 8 vCPUs (Intel Xeon).", "HSE06+rVV10 single points of the free atom in our DFT code, from 2 starts of its spin, with searches for lower electronic states (1 atoms): 509 s on 8 vCPUs (AMD EPYC).", "r²SCAN+rVV10 relaxation of the solid metal in our DFT code (2 atoms): 24 s on 8 vCPUs (AMD EPYC)."]}